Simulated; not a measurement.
{"formula": "Ag2CdGeO4", "space_group": "I-4", "property": "orbital make-up of the electronic states", "method": {"name": "r²SCAN, with Löwdin's projections of the states", "program": "our DFT code", "known_error": "In our tests on 61 crystals, our DFT code and VASP agreed within 0.05 eV on a centre and 1 point on a share nine times in ten, but another choice of orbitals often changes a share by 10 to 60% of itself, and typically moves a centre by 0.1 eV, or by 0.3 for an early metal's d and 0.7 for a metal's p."}, "notes": ["Our DFT code projects the states on free atoms' orbitals, made orthogonal by Löwdin's method, and our own script averages over energy, so counts and shares are approximate.", "A shell's centre is the mean energy of the middle 80% of its filled states, over all its element's atoms, and its marks are the means around their 10% and 90% points. Its count includes its share of the bonds, so a formally empty shell has one too.", "What a shell has below the lowest energy that is counted, as in the 2s bands of N, O and F, is left out, so its count can be short.", "In our tests against measurement (in arXiv:1505.05245 and arXiv:2007.11150), r²SCAN put the d states of Zn and Cd 1.6 to 3.2 eV too high.", "Energies are from the Fermi level, and states are counted down to −12 eV, or −17 for Cd 4d and Ge 4s. A shell may have gaps between its marks, so its centre is a mean and needn't be a level. Weight in a distant band can pull a mark far out, and the centre too.", "Densities of states are of both spins, and are converged to about 5%, except beside narrow peaks and in dips. Those at the Fermi level are averaged over about 0.1 eV, so beside a steep edge they take in its tail.", "The rest of the states lies in shells that aren't named, such as most elements' outer s, or in no orbital, as between the atoms. Most metals' empty p shells aren't projected on, so their neighbours' counts and shares take in part of that weight.", "The remaining notes are on the crystal's structure and ground state.", "r²SCAN puts Cu's and Ag's filled d levels too high, so such a compound's gap is typically 0.8 to 1.5 eV too narrow, and can close."], "values": {"filled_shells": {"Ag 4d": {"electrons_per_atom": 9.9, "centre_eV": -2.44, "lower_mark_eV": -3.9, "upper_mark_eV": -1.1}, "Cd 4d": {"electrons_per_atom": 9.9, "centre_eV": -7.77, "lower_mark_eV": -8.2, "upper_mark_eV": -5.9}, "Ge 4s": {"electrons_per_atom": 0.5, "centre_eV": -7.78, "lower_mark_eV": -8.7, "upper_mark_eV": -5.9}, "Ge 4p": {"electrons_per_atom": 1.0, "centre_eV": -4.92, "lower_mark_eV": -6.7, "upper_mark_eV": -2.3}, "O 2p": {"electrons_per_atom": 5.1, "centre_eV": -3.52, "lower_mark_eV": -6.5, "upper_mark_eV": -1.1}}, "states_at_the_fermi_level_per_eV_per_atom": 0.018, "mean_states_per_eV_per_atom_in_ranges_from_the_fermi_level": {"−1.5 to 0 eV": 0.53, "−0.3 to 0 eV": 0.11, "0 to 0.3 eV": 0.008, "0 to 1.5 eV": 0.024}, "shares_at_the_fermi_level_percent": {"O 2p": 47, "Ag 4d": 39, "Cd 4d": 3, "the rest": 10}, "states_at_the_fermi_level_per_eV_per_atom_of_its_element": {"Ag 4d": 0.028, "Cd 4d": 0.004, "Ge 4s": 0.001, "Ge 4p": 0.0, "O 2p": 0.017}}, "structure": {"cell": {"a": 5.94, "c": 6.317}, "sites": [["Ag", "2a", 0, 0, 0], ["Ag", "2c", 0, 0.5, 0.25], ["Cd", "2b", 0, 0, 0.5], ["Ge", "2d", 0, 0.5, 0.75], ["O", "8g", 0.1602, 0.3208, 0.5863]], "relaxed_in": "r²SCAN", "starting_structure": "a calculated one from the Alexandria database"}, "ground_state": {"method": "r²SCAN", "program": "our DFT code", "energy_above_hull_meV_per_atom": 72, "magnetic_order": "none"}, "notes_on_the_results": {"notes": ["Within 1.5 eV of the Fermi level the density of states, per eV and atom and averaged over about 0.1 eV, is highest (1.62) at −1.05 eV. It stays above half of that from −1.23 to −0.98 eV. Within 1.5 eV of the Fermi level it is lowest (0.008) at +0.15 eV."]}, "run_times": {"this_property": ["Our DFT code, r²SCAN single point with density of states (8 atoms, 9×9×9 k-mesh, 16×16×16 k-mesh for the density of states): 29 s on 16 vCPUs (AMD EPYC)."]}}